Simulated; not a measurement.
{"formula": "SrHfO3", "space_group": "Pnma", "property": "an insulator's gap by GW with its levels iterated, and r²SCAN's screening held", "method": {"name": "evGW₀, starting from the crystal as relaxed in r²SCAN", "program": "VASP 6.6.1; our DFT code", "as_run": ["evGW₀, by VASP on top of our DFT code's G₀W₀, on the structure that r²SCAN relaxed in our DFT code, without spin–orbit coupling or phonons. The levels in G are iterated, while the orbitals and the screening stay r²SCAN's."], "by_quantity": ["band gap, least direct gap: evGW₀"], "in_general": "The quasiparticle levels are put back into the Green's function until they reproduce themselves, while the orbitals and the screening stay r²SCAN's. That suits s and p semiconductors, and fails where r²SCAN's bands are poor. Spin–orbit coupling and phonons are left out. On nine simple solids it missed measured gaps, with phonons' effect removed, by 0.1 eV on average and 0.4 at worst. Our DFT code calculates the first step and VASP the further cycles. Our own scripts extrapolate the first step in plane waves and k-points, add the cycles' change, and interpolate onto denser bands."}, "notes": ["evGW₀, by VASP on top of our DFT code's G₀W₀, on the structure that r²SCAN relaxed in our DFT code, without spin–orbit coupling or phonons. The levels in G are iterated, while the orbitals and the screening stay r²SCAN's."], "values": {"band_gap_by_evGW₀_in_eV": 6.81, "least_direct_gap_by_evGW₀_in_eV": 6.86}, "structure": {"cell": {"a": 5.798, "b": 8.164, "c": 5.768}, "sites": [["Sr", "4c", 0.0264, 0.25, 0.4943], ["Hf", "4a", 0, 0, 0], ["O", "4c", 0.4849, 0.25, 0.5694], ["O", "8d", 0.2176, 0.5365, 0.7175]], "relaxed_in": "r²SCAN", "starting_structure": "a calculated one from the Materials Project"}, "notes_on_the_results": {"notes": ["Band gap by evGW₀: 6.81 eV, indirect, from the zone-boundary point k = (0.5, 0, 0.5) to Γ. The least direct gap is 6.86 eV, at Γ. Other k-points, in another valley or along a flat band, lie so near an edge in energy that whether the gap is direct is too close to tell. Taken at face value, the valence band is 0.04 eV lower at Γ than at the zone-boundary point k = (0.5, 0, 0.5). Here k is in the reciprocal axes of the conventional cell.", "Between the two edge states r²SCAN gives a gap of 4.81 eV, one step of GW from it gives 6.54 and evGW₀ gives 6.81.", "One step keeps only the share Z of the correction, 0.77 at the top and 0.83 at the bottom, and iterating the levels restores part of the rest.", "Convergence: the first step is our DFT code's, extrapolated in its k-mesh and basis, with a remainder that is fitted to higher cutoffs in small cells. What the cycles add to it is VASP's, on 8 k-points with the screening cut off at 100 eV. The numerical error is about ±0.11 eV, its largest part from the first step's extrapolations."], "on_the_method": {"caveats": ["The numerical error is about ±0.11 eV, its largest part from the first step's extrapolations."], "uncertainty_of_the_calculation": {"band gap": "0.11 eV"}}}, "run_times": {"this_calculation": ["Our DFT code, G₀W₀@r²SCAN quasiparticle energies with their ground state, 4 runs (20 atoms): from 12 s (2 k-points, 728 bands, 100 eV screening cutoff) to 49 s (2 k-points, 1,422 bands, 165 eV screening cutoff) on 4 vCPUs (AMD EPYC), summing to 2.0 min.", "Our DFT code, G₀W₀@r²SCAN quasiparticle energies with their ground state, 2 runs (20 atoms): 21 s (3×3×3 k-mesh, 728 bands, 100 eV screening cutoff) and 39 s (2 k-points, 2,707 bands, 260 eV screening cutoff) on 16 vCPUs (AMD EPYC).", "Our DFT code, r²SCAN single point with band energies (20 atoms, 36 k-points, bands at 8 k-points): 27 s on 4 vCPUs (AMD EPYC 7R43)."]}}